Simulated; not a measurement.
{"formula": "SrSeO4", "space_group": "Cmcm", "property": "band gap under pressure", "method": {"name": "r²SCAN, from cells of slightly less and more volume with the shape and atoms relaxed, at 0 K", "program": "dft", "known_error": "In our tests of r²SCAN on nine mostly stiff crystals without moments, the gap's dE/d ln V was on average 1.0 eV from the measured one and its dE/dP 7 meV per GPa, though a soft crystal's error per GPa can be many times that."}, "notes": ["The remaining notes are on the crystal's structure and ground state.", "The gap in r²SCAN is typically 20 to 30% too narrow, by our tests."], "values": {"gap_slope_with_pressure_meV_per_GPa": 32.8, "gap_slope_with_log_volume_eV": -1.7, "least_direct_gap_slope_with_log_volume_eV": -2.17, "hydrostatic_bulk_modulus_GPa": 51.8}, "structure": {"cell": {"a": 7.491, "b": 6.701, "c": 7.564}, "sites": [["Sr", "4c", 0, 0.1477, 0.25], ["Se", "4c", 0, 0.6509, 0.25], ["O", "8f", 0, 0.1992, 0.5779], ["O", "8g", 0.1758, 0.5035, 0.25]], "relaxed_in": "r²SCAN", "starting_structure": "a calculated one from the Alexandria database"}, "ground_state": {"method": "r²SCAN", "program": "dft", "energy_above_hull_meV_per_atom": 15, "band_gap_eV": 4.68, "magnetic_order": "none"}, "notes_on_the_results": {"notes": ["With 2% less and more volume (steps of 0.02 in ln V), and the shape and atoms relaxed, the pressure changes by +1.08 and −0.99 GPa, which is a bulk modulus of 51.8 GPa. Each 1% of volume changes a by 0.39%, b by 0.29% and c by 0.32%.", "The r²SCAN gap changes by +33 meV when squeezed and by −34 meV when stretched, so dE/d ln V is −1.70 eV and dE/dP is 32.8 meV per GPa.", "The least direct gap changes by +43 meV when squeezed and by −44 meV when stretched, so its dE/d ln V is −2.17 eV and its dE/dP is 41.9 meV per GPa.", "The remaining notes are on the crystal's structure and ground state.", "The crystal lies 15 meV per atom above another structure of this formula, a measured one (COD 9014342) in space group P2_1/c."]}, "run_times": {"this_property": ["r²SCAN relaxation in a fixed cell, 6 runs (12 atoms, 192 k-points): from 7 s (2 steps) to 32 s (5 steps) on 16 vCPUs, summing to 1.9 min.", "r²SCAN single point with band energies, 3 runs (12 atoms, 63 k-points, bands at 42 k-points): 11 to 12 s each on 4 vCPUs (AMD EPYC), summing to 35 s.", "Together these used 33 vCPU-minutes."]}}